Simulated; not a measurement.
{"formula": "Cu2CdSnSe4", "space_group": "I-42m", "property": "Raman spectrum", "method": {"name": "harmonic modes at Γ, from force constants by perturbation theory in r²SCAN", "program": "The DFT code, with our own scripts for the modes and their symmetries", "known_error": "In our tests on 8 metals, half of 23 measured Raman lines were met within 2.1%, but three were 13 to 15% off."}, "notes": ["Only a few kinds of bond are examined in naming a mode's motion, so it may also stretch others.", "The lines' areas aren't calculated.", "The k-points can move a metal's low modes far: in our tests a denser mesh raised one by half in one metal, and made a large imaginary one real in another.", "The values leave out spin–orbit coupling.", "The remaining notes are on the crystal's structure and ground state.", "r²SCAN puts Cu's and Ag's filled d levels too high, so such a compound's gap is typically 0.6 to 1.1 eV too narrow, and can close."], "caution": "Some of these results are doubtful; see the notes after them.", "structure": {"cell": {"a": 5.853, "c": 11.467}, "sites": [["Cu", "4d", 0, 0.5, 0.25], ["Cd", "2a", 0, 0, 0], ["Sn", "2b", 0, 0, 0.5], ["Se", "8i", 0.2441, 0.2441, 0.3595]], "relaxed_in": "r²SCAN", "starting_structure": "a measured one from the Crystallography Open Database"}, "values": {"lines_allowed_by_symmetry": 14, "strongest_line_cm-1": null, "strongest_line_percent_of_area": null, "strongest_line_efficiency_1e-9_per_cm_per_sr": null, "total_efficiency_1e-9_per_cm_per_sr": null, "lines": [{"frequency_cm-1": 48, "symmetry": "E", "kinetic_energy_and_motion": "Se 34%, Cu 31%, Cd 31%"}, {"frequency_cm-1": 61, "symmetry": "B1", "kinetic_energy_and_motion": "Cu 78%, Se 22%"}, {"frequency_cm-1": 65, "symmetry": "B2", "kinetic_energy_and_motion": "Cd 48%, Sn 27%, Se 24%"}, {"frequency_cm-1": 78, "symmetry": "E", "kinetic_energy_and_motion": "Se 32%, Sn 30%, Cu 28%"}, {"frequency_cm-1": 133, "symmetry": "B2", "kinetic_energy_and_motion": "Cu 80%; stretches Cu–Se"}, {"frequency_cm-1": 137, "symmetry": "E", "kinetic_energy_and_motion": "Cu 62%, Cd 25%; stretches Cu–Se"}, {"frequency_cm-1": 170, "symmetry": "E", "kinetic_energy_and_motion": "Se 56%, Cu 32%; stretches Cu–Se"}, {"frequency_cm-1": 170, "symmetry": "A1", "kinetic_energy_and_motion": "Se 100%"}, {"frequency_cm-1": 181, "symmetry": "E", "kinetic_energy_and_motion": "Se 64%, Cu 28%; stretches Cu–Se"}, {"frequency_cm-1": 182, "symmetry": "A1", "kinetic_energy_and_motion": "Se 100%; stretches Sn–Se"}, {"frequency_cm-1": 186, "symmetry": "B1", "kinetic_energy_and_motion": "Se 78%, Cu 22%; stretches Cu–Se"}, {"frequency_cm-1": 187, "symmetry": "B2", "kinetic_energy_and_motion": "Se 60%, Cd 31%"}, {"frequency_cm-1": 215, "symmetry": "E", "kinetic_energy_and_motion": "Se 62%, Sn 38%; stretches Sn–Se"}, {"frequency_cm-1": 228, "symmetry": "B2", "kinetic_energy_and_motion": "Se 58%, Sn 42%; stretches Sn–Se"}], "optical_modes_by_where_symmetry_allows_them": {"Raman": "2A1 + 2B1", "Raman and infrared": "4B2 + 6E", "neither Raman nor infrared": "A2"}}, "ground_state": {"method": "r²SCAN", "program": "dft", "energy_above_hull_meV_per_atom": 7, "magnetic_order": "none"}, "notes_on_the_results": {"notes": ["In r²SCAN the crystal has no gap, so any laser would be in resonance.", "A separate calculation of its harmonic spectrum, by frozen waves, found no imaginary mode at its own wavevectors."]}, "run_times": {"this_property": ["r²SCAN DFPT Γ-point phonons with their ground state (8 atoms, 432 k-points): 14 min on 16 vCPUs (AMD EPYC)."]}}